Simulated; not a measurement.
{"formula": "C13H14ClN", "space_group": "P2_1", "property": "effective masses", "method": {"name": "r²SCAN+rVV10 without spin–orbit coupling or phonons, as the bare bands' conductivity masses, averaged over each edge's carriers at 300 K", "program": "The DFT code and BoltzTraP2 26.3.1"}, "notes": ["A carrier's mass is the harmonic mean over directions.", "The distance to the next band is the least at one k-point, among the states within 0.1 eV of the edge.", "Values are capped at 50 mₑ. A heavier mass is only rough, and the interpolation's noise can make it far too light.", "The remaining notes are on the crystal's structure and ground state.", "In a crystal of molecules, the gap in r²SCAN+rVV10 was typically 35 to 45% narrower than by G₀W₀ in our tests."], "structure": {"cell": {"a": 10.215, "b": 5.318, "c": 10.526, "beta": 96.25}, "sites": [["C", "2a", 0.0167, 0, 0.3695], ["C", "2a", 0.1128, 0.892, 0.9288], ["C", "2a", 0.118, 0.1536, 0.3625], ["C", "2a", 0.1531, 0.9531, 0.0538], ["C", "2a", 0.1569, 0.0317, 0.8284], ["C", "2a", 0.2392, 0.2335, 0.8544], ["C", "2a", 0.2405, 0.1563, 0.0846], ["C", "2a", 0.2481, 0.0707, 0.3225], ["C", "2a", 0.2834, 0.3003, 0.9819], ["C", "2a", 0.2893, 0.2229, 0.2123], ["C", "2a", 0.3706, 0.5047, 0.0085], ["C", "2a", 0.3735, 0.4249, 0.2337], ["C", "2a", 0.4145, 0.5661, 0.1322], ["H", "2a", 0.0237, 0.8021, 0.3461], ["H", "2a", 0.048, 0.7326, 0.9079], ["H", "2a", 0.0773, 0.5653, 0.6042], ["H", "2a", 0.1113, 0.3526, 0.3851], ["H", "2a", 0.1174, 0.8406, 0.1286], ["H", "2a", 0.127, -0.0228, 0.7302], ["H", "2a", 0.2431, 0.8714, 0.297], ["H", "2a", 0.2728, 0.3444, 0.7778], ["H", "2a", 0.3384, 0.9385, 0.4972], ["H", "2a", 0.3413, 0.2565, 0.4861], ["H", "2a", 0.4009, 0.6136, 0.9294], ["H", "2a", 0.4109, 0.4778, 0.3304], ["H", "2a", 0.4452, 0.0809, 0.411], ["H", "2a", 0.481, 0.7231, 0.1529], ["N", "2a", 0.3495, 0.0891, 0.436], ["Cl", "2a", 0.3446, 0.5918, 0.5877]], "relaxed_in": "r²SCAN+rVV10", "starting_structure": "a measured one from the Crystallography Open Database"}, "values": {"electron_mass_mₑ": 4.6, "electron_masses_by_direction_mₑ": {"along b": 3.3, "along a": 3.5, "normal to the ab plane": 17}, "electron_density_of_states_mass_mₑ": 4.6, "effective_density_of_conduction_states_at_300_K_per_cm3": 2.5e+20, "conduction_bottom_at": "Γ", "distance_to_the_next_conduction_band_eV": 0.14, "hole_mass_mₑ": 4.2, "hole_masses_by_direction_mₑ": {"along b": 2.5, "along a": 3.3, "normal to the ab plane": "over 50"}, "hole_density_of_states_mass_mₑ": 4.4, "effective_density_of_valence_states_at_300_K_per_cm3": 2.3e+20, "valence_top_at": "Γ", "distance_to_the_next_valence_band_eV": 0.06}, "ground_state": {"method": "r²SCAN+rVV10", "program": "dft", "energy_above_hull_meV_per_atom": 162, "magnetic_order": "none"}, "notes_on_the_results": {"notes": ["Holes, whose edge lies at Γ: 2.47 mₑ along b, 3.30 along a and 230 normal to the ab plane, with a harmonic mean of 4.21. Their density-of-states mass, with all bands and valleys, is 4.39 mₑ. At the edge's own wavevector, the next band lies 0.22 eV lower. Among the states within 0.1 eV of the edge, that vertical distance falls to about 0.06 eV."], "on_the_method": {"known_error": "We have no test on crystals of molecules or on bands as narrow as its electrons' and holes', whose masses depend strongly on the functional, and whose real carriers often hop as small polarons."}}, "run_times": {"this_property": ["r²SCAN+rVV10 single point with band energies, 6 runs (58 atoms, 18 k-points): from 8 s (bands at 1 k-point) to 1.9 min (bands at 320 k-points) on 16 vCPUs, summing to 5.2 min.", "BoltzTraP2, band interpolation and Boltzmann transport (58 atoms, 4 bands, 190 irreducible k-points): 2 s on 4 vCPUs (Intel Xeon).", "Together these used 83 vCPU-minutes."]}}